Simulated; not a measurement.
{"formula": "Sr2Pt4Al3", "space_group": "Cmce", "property": "Bader charges", "method": {"name": "r²SCAN, with Bader's analysis of the density", "program": "our DFT code", "known_error": "In our tests on over 100 crystals, our DFT code's and VASP's mean charges of an element differed by 0.01 e in the median, and by about 0.3 e at most, in perchlorates, where our DFT code's match a calculation with all the electrons."}, "notes": ["Sites are numbered by element in the order of the structure's list, and are given only where an element's atoms differ by 0.05 e or more.", "A Bader charge is not an oxidation state: in a salt it's usually smaller, and in an alloy it also counts how the atoms share the space.", "Our own script averages the atoms' charges, and gives any maximum of the density on a bond between two like atoms of a non-metal or metalloid to those atoms.", "Electrons between the atoms, as in an electride, count as an atom's unless the density has a maximum there.", "The values leave out spin–orbit coupling."], "structure": {"cell": {"a": 5.777, "b": 15.777, "c": 7.511}, "sites": [["Sr", "8f", 0, 0.105, 0.407], ["Pt", "8e", 0.25, 0.4348, 0.25], ["Pt", "8f", 0, 0.187, 0.0218], ["Al", "4a", 0, 0, 0], ["Al", "8e", 0.25, 0.2729, 0.25]], "relaxed_in": "r²SCAN", "starting_structure": "a calculated one from the Alexandria database"}, "values": {"mean_charges_e": {"Sr": 1.36, "Pt": -2.02, "Al": 1.79}, "charges_of_unlike_sites_e": {"Pt1": -1.74, "Pt2": -2.3, "Al1": 1.69, "Al2": 1.84}, "mean_basin_volumes_Å3": {"Sr": 16.6, "Pt": 28.7, "Al": 7.7}}, "ground_state": {"method": "r²SCAN", "program": "our DFT code", "energy_above_hull_meV_per_atom": 71, "magnetic_order": "none"}, "run_times": {"this_property": ["Our DFT code, r²SCAN single point with Bader charges (18 atoms, 320 k-points): 15 s on 16 vCPUs (AMD EPYC)."]}}